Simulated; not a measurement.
{"formula": "Ba2Sn3O8", "space_group": "C2/m", "property": "large polarons", "method": {"name": "r²SCAN, by Fröhlich's model and Feynman's solution of it, from the band masses, the Born charges and the vibrations at Γ", "program": "dft", "known_error": "In our tests on six simple semiconductors and halides, the electrons' coupling lay within 20% of the value that follows from measurements in five (listed by Devreese, arXiv:cond-mat/0004497) and was half of it in CuCl (whose measured phonon we took from memory), and holes, edges of d or f bands and compounds of Pb, Bi or Po weren't tested."}, "notes": ["Spin–orbit coupling is left out. Where an edge is made of the levels of Sn, other than s levels, it can change that carrier's mass severalfold, and the other values change with the mass.", "Masses are in electron masses, at the polar phonons' energy from each band edge, and α is the Fröhlich coupling. The model leaves out short-range forces, which can trap a carrier whatever its α.", "Here k is in the reciprocal vectors of the cell that is given.", "The remaining notes are on the crystal's structure and ground state.", "The gap in r²SCAN is typically 20 to 30% too narrow, by our tests."], "structure": {"cell": {"a": 12.628, "b": 6.488, "c": 5.476, "beta": 110.01}, "sites": [["Ba", "4i", 0.2821, 0, 0.8319], ["Sn", "2a", 0, 0, 0], ["Sn", "4h", 0, 0.2594, 0.5], ["O", "4i", 0.0914, 0, 0.4032], ["O", "4i", 0.3965, 0, 0.5215], ["O", "8j", 0.0929, 0.217, 0.8853]], "relaxed_in": "r²SCAN", "starting_structure": "a calculated one, made by putting other elements into a structure from the Materials Project or the Crystallography Open Database and relaxing it with the learned potential PET-OMat"}, "values": {"electron_frohlich_coupling": 1.82, "electron_polaron_binding_meV": 104, "electron_polaron_mass_m_e": 0.54, "hole_frohlich_coupling": 5.07, "hole_polaron_binding_meV": 300, "hole_polaron_mass_m_e": null, "mean_longitudinal_polar_phonon_meV": 56}, "ground_state": {"method": "r²SCAN", "program": "dft", "energy_above_hull_meV_per_atom": 46, "magnetic_order": "none"}, "notes_on_the_results": {"notes": ["ε∞ is 3.53 and ε₀ is 9.91, and 1/ε∞ − 1/ε₀, as a mean over directions, is 0.182. The longitudinal polar modes that screen most lie between 22 and 78 meV. One mean stands for them only roughly.", "Electrons, at Γ: the conductivity mass is 0.38, and α uses ⟨√m⟩² = 0.38. Summed over the polar modes, α is 1.82, and with a mean phonon of 56 meV the length √(ħ/2mω) is 13.4 Å. The polaron is bound by 104 meV, and its mass is 0.54.", "Holes, at a point near k = (0, 0.53, 0): the conductivity mass is 2.6, and α uses ⟨√m⟩² = 2.9. Summed over the polar modes, α is 5.07, and with a mean phonon of 55 meV the length √(ħ/2mω) is 4.9 Å. The polaron is bound by 300 meV, and its mass is 14. With the band's anisotropy, the coupling adds to the polaron's mass, to first order, as α = 6.17 would in a round band. By direction and band, the masses run from about 1.4 to 14 or more, so one mass stands for them only roughly. The polaron's mass counts as no value, since at so strong a coupling it rises steeply with any error in α, and the carrier may trap itself.", "Each band within 0.12 eV of an edge is calculated out to 0.4 Å⁻¹ from it, and interpolated smoothly between the calculated directions. The conductivity mass is from the carriers' mean squared speed in those bands, by Boltzmann's weights. Their kT is set to two fifths of the phonons' energy, so that a parabolic band's current would be carried at that energy.", "For the coupling and the range of masses, a band is taken as a parabola in each direction, which understates α and the polaron's mass where it flattens further out. Where it doesn't reach the phonons' energy, the parabola is fitted where it comes nearest to that, and is rough. In the coupling, a split-off band counts by its Boltzmann factor at 300 K, or is left out if it's over 0.04 eV away and flat in some direction. A polaron's mass is the conductivity mass times the factor that Feynman's whole solution gives for the ellipsoid that best fits its band."]}, "run_times": {"this_property": ["r²SCAN DFPT Γ-point phonons, permittivity and Born charges with their ground state (13 atoms, 48 k-points, 96-point k-mesh for the field's response in a reduced basis): 6.8 min on 16 vCPUs (AMD EPYC).", "r²SCAN single point with band energies, 2 runs (13 atoms, 48 k-points): 5 s (bands at 105 k-points) and 12 s (bands at 196 k-points) on 16 vCPUs (AMD EPYC).", "Together these used 1.9 vCPU-hours."]}}